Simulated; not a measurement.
{"formula": "C7H5Br2NS", "space_group": "P2_1/c", "property": "electric field gradients and quadrupole couplings", "method": {"name": "r²SCAN+rVV10", "program": "dft", "known_error": "In our tests on 74 crystals, 83 quadrupole couplings of various elements lay typically 10% from the measured ones, and within 25% four times in five, though small ones can be far off."}, "notes": ["The gradients are for atoms at rest. Vzz is the tensor's principal value of largest size. A coupling is the size of eQVzz/h, for the isotope's tabulated quadrupole moment Q (Stone, IAEA, INDC(NDS)-0833, 2021). A site's number counts its element's sites in the structure's order.", "Our tests had no ²H, and no ¹⁴N in a molecule. Where water or a CH₃, NH₃ or NH₄ group turns, a measured coupling is an average, and can be far smaller.", "The remaining notes are on the crystal's structure and ground state.", "In a crystal of molecules, the gap in r²SCAN+rVV10 was typically 35 to 45% narrower than by G₀W₀ in our tests."], "caution": "Some of these results are doubtful; see the notes after them.", "structure": {"cell": {"a": 7.847, "b": 7.905, "c": 14.184, "beta": 99.6}, "sites": [["C", "4e", 0.0211, 0.08, 0.364], ["C", "4e", 0.0477, 0.2086, 0.0211], ["C", "4e", 0.1137, 0.7491, 0.0294], ["C", "4e", 0.1309, 0.6463, 0.111], ["C", "4e", 0.1831, 0.1188, 0.4145], ["C", "4e", 0.1953, 0.2274, 0.4921], ["C", "4e", 0.3989, 0.7318, 0.2064], ["H", "4e", 0.0568, 0.129, 0.0839], ["H", "4e", 0.2974, 0.0666, 0.392], ["H", "4e", 0.3211, 0.2396, 0.0314], ["H", "4e", 0.3215, 0.0132, 0.6872], ["H", "4e", 0.3548, 0.6396, 0.6884], ["N", "4e", 0.2919, 0.6104, 0.1676], ["S", "4e", 0.4151, 0.2014, 0.2218], ["Br", "4e", -0.0043, 0.0665, 0.7424], ["Br", "4e", 0.3112, 0.6766, 0.4799]], "relaxed_in": "r²SCAN+rVV10", "starting_structure": "a measured one from the Crystallography Open Database"}, "values": {"sites": {"C1": {"Vzz_1e21_V_per_m2": -3.03, "asymmetry": 0.77}, "C2": {"Vzz_1e21_V_per_m2": 2.59, "asymmetry": 0.35}, "C3": {"Vzz_1e21_V_per_m2": -2.98, "asymmetry": 0.84}, "C4": {"Vzz_1e21_V_per_m2": -1.72, "asymmetry": 0.64}, "C5": {"Vzz_1e21_V_per_m2": 2.69, "asymmetry": 0.34}, "C6": {"Vzz_1e21_V_per_m2": 3.03, "asymmetry": 0.05}, "C7": {"Vzz_1e21_V_per_m2": 4.08, "asymmetry": 0.71}, "H1": {"Vzz_1e21_V_per_m2": 2.84, "asymmetry": 0.07, "isotope": "2H", "quadrupole_coupling_size_MHz": 0.196, "highest_NQR_line_MHz": 0.151}, "H2": {"Vzz_1e21_V_per_m2": 2.86, "asymmetry": 0.07, "isotope": "2H", "quadrupole_coupling_size_MHz": 0.198, "highest_NQR_line_MHz": 0.152}, "H3": {"Vzz_1e21_V_per_m2": 2.87, "asymmetry": 0.06, "isotope": "2H", "quadrupole_coupling_size_MHz": 0.199, "highest_NQR_line_MHz": 0.152}, "H4": {"Vzz_1e21_V_per_m2": 2.83, "asymmetry": 0.19, "isotope": "2H", "quadrupole_coupling_size_MHz": 0.196, "highest_NQR_line_MHz": 0.156}, "H5": {"Vzz_1e21_V_per_m2": 2.59, "asymmetry": 0.05, "isotope": "2H", "quadrupole_coupling_size_MHz": 0.179, "highest_NQR_line_MHz": 0.137}, "N": {"Vzz_1e21_V_per_m2": -6.53, "asymmetry": 0.46, "isotope": "14N", "quadrupole_coupling_size_MHz": 3.23, "highest_NQR_line_MHz": 2.79}, "S": {"Vzz_1e21_V_per_m2": -18.2, "asymmetry": 0.74, "isotope": "33S", "quadrupole_coupling_size_MHz": 30.6, "highest_NQR_line_MHz": 16.6}, "Br1": {"Vzz_1e21_V_per_m2": 76.6, "asymmetry": 0.13, "Vzz_axis": "towards a neighbouring C", "isotope": "79Br", "quadrupole_coupling_size_MHz": 571, "highest_NQR_line_MHz": 287}, "Br2": {"Vzz_1e21_V_per_m2": 78.0, "asymmetry": 0.12, "Vzz_axis": "towards a neighbouring C", "isotope": "79Br", "quadrupole_coupling_size_MHz": 582, "highest_NQR_line_MHz": 292}}}, "ground_state": {"method": "r²SCAN+rVV10", "program": "dft", "energy_above_hull_meV_per_atom": 305, "magnetic_order": "none"}, "notes_on_the_results": {"notes": ["By Löwdin's projections, Br1's p orbital along the axis of Vzz holds 1.18 electrons, and the two across it 1.93 each on average; Br2's p orbital along the axis of Vzz holds 1.18 electrons, and the two across it 1.94 each on average. These counts move charge from anions to cations, so they compare only between sites with like neighbours, and to about 0.03 electron. In our tests such counts followed large changes of a gradient, but not always those of about 10%.", "Where the asymmetry is near 1, Vzz's sign and axis say little.", "The remaining notes are on the crystal's structure and ground state.", "Its volume ends 6% smaller than in the measured structure from which it began. The calculation leaves out thermal and zero-point expansion."]}, "run_times": {"this_property": ["r²SCAN+rVV10 single point with electric field gradients (64 atoms, 48 k-points): 49 s on 16 vCPUs (Intel Xeon).", "r²SCAN+rVV10 single point (64 atoms, 48 k-points): 37 s on 16 vCPUs (Intel Xeon).", "Together these used 23 vCPU-minutes."]}}